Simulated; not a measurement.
{"formula": "La8AuIn2", "space_group": "C2/m", "property": "orbital make-up of the electronic states", "method": {"name": "r²SCAN, with Löwdin's projections of the states", "program": "our DFT code", "known_error": "In our tests on 61 crystals, our DFT code and VASP agreed within 0.05 eV on a centre and 1 point on a share nine times in ten, but another choice of orbitals often changes a share by 10 to 60% of itself, and typically moves a centre by 0.1 eV, or by 0.3 for an early metal's d and 0.7 for a metal's p."}, "notes": ["Our DFT code projects the states on free atoms' orbitals, made orthogonal by Löwdin's method, and our own script averages over energy, so counts and shares are approximate.", "A shell's centre is the mean energy of the middle 80% of its filled states, over all its element's atoms, and its marks are the means around their 10% and 90% points. Its count includes its share of the bonds, so a formally empty shell has one too.", "Energies are from the Fermi level, and states are counted down to −12 eV, or −17 for La 5d, In 5s and In 5p. A shell may have gaps between its marks, so its centre is a mean and needn't be a level. Weight in a distant band can pull a mark far out, and the centre too.", "Densities of states are of both spins, and are converged to about 5%, except beside narrow peaks and in dips. Those at the Fermi level are averaged over about 0.1 eV, so beside a steep edge they take in its tail.", "The rest of the states lies in shells that aren't named, such as most elements' outer s, or in no orbital, as between the atoms. Most metals' empty p shells aren't projected on, so their neighbours' counts and shares take in part of that weight.", "The d shell of La is wide enough to take in part of the neighbours' states, so its weight in the filled states and at the Fermi level can be too high.", "The f shell of La is empty in the free atom, so its count is mixed in from other states, and its weight in the filled states and at the Fermi level depends much on the projection.", "These states are calculated without spin–orbit coupling, which would split Au 5d and In 5p."], "structure": {"cell": {"a": 19.295, "b": 5.545, "c": 6.977, "beta": 105.53}, "sites": [["La", "4i", 0.0937, 0, 0.4394], ["La", "4i", 0.1566, 0, 0.9514], ["La", "4i", 0.2892, 0, 0.7506], ["La", "4i", 0.4905, 0, 0.2236], ["Au", "2a", 0, 0, 0], ["In", "4i", 0.3221, 0, 0.2986]], "relaxed_in": "r²SCAN", "starting_structure": "a calculated one from the Alexandria database"}, "values": {"filled_shells": {"La 5d": {"electrons_per_atom": 2.3, "centre_eV": -1.26, "lower_mark_eV": -4.1, "upper_mark_eV": -0.3}, "La 4f": {"electrons_per_atom": 0.1, "centre_eV": -0.88, "lower_mark_eV": -3.6, "upper_mark_eV": -0.1}, "Au 5d": {"electrons_per_atom": 9.5, "centre_eV": -5.12, "lower_mark_eV": -5.2, "upper_mark_eV": -5.0}, "In 5s": {"electrons_per_atom": 1.1, "centre_eV": -5.4, "lower_mark_eV": -5.7, "upper_mark_eV": -4.8}, "In 5p": {"electrons_per_atom": 2.1, "centre_eV": -1.44, "lower_mark_eV": -2.1, "upper_mark_eV": -0.6}}, "states_at_the_fermi_level_per_eV_per_atom": 0.81, "mean_states_per_eV_per_atom_in_ranges_from_the_fermi_level": {"−1.5 to 0 eV": 1.06, "−0.3 to 0 eV": 0.88, "0 to 0.3 eV": 0.87, "0 to 1.5 eV": 1.63}, "shares_at_the_fermi_level_percent": {"La 5d": 74, "La 4f": 9, "In 5p": 4, "Au 5d": 1, "the rest": 11}, "states_at_the_fermi_level_per_eV_per_atom_of_its_element": {"La 5d": 0.83, "La 4f": 0.1, "Au 5d": 0.09, "In 5s": 0.014, "In 5p": 0.2}}, "ground_state": {"method": "r²SCAN", "program": "our DFT code", "energy_above_hull_meV_per_atom": 34, "magnetic_order": "none"}, "notes_on_the_results": {"notes": ["Within 1.5 eV of the Fermi level the density of states, per eV and atom and averaged over about 0.1 eV, is highest (3.29) at the upper end of that range. Within 1.5 eV of the Fermi level it is lowest (0.81) at the Fermi level."]}, "run_times": {"this_property": ["Our DFT code, r²SCAN single point with density of states (11 atoms, 294 k-points, 1,690-point k-mesh for the density of states): 91 s on 16 vCPUs (AMD EPYC)."]}}